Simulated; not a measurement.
{"formula": "WSeS", "space_group": "P-3m1", "property": "quasiparticle band gap", "method": {"name": "G₀W₀ from r²SCAN, without phonons or spin–orbit coupling, but for the values that name the coupling", "program": "dft", "known_error": "In our tests on nine chalcogenides, nitrides and silicides of early transition metals, G₀W₀ from r²SCAN missed the measured gap by 0.15 eV on average, and was usually too wide."}, "notes": ["For the gap with spin–orbit coupling, each band edge is moved as the coupling moves it in r²SCAN.", "The DFT code gives the quasiparticle levels, and our own scripts extrapolate them in plane waves and k-points and interpolate them onto a denser mesh of k-points."], "structure": {"cell": {"a": 3.232, "c": 25.659}, "sites": [["W", "2d", "1/3", "2/3", 0.1207], ["W", "2d", "1/3", "2/3", 0.6293], ["Se", "2d", "1/3", "2/3", 0.3048], ["Se", "2d", "1/3", "2/3", 0.4365], ["S", "2d", "1/3", "2/3", 0.8191], ["S", "2d", "1/3", "2/3", 0.9393]], "relaxed_in": "r²SCAN+rVV10", "starting_structure": "a calculated one from the Alexandria database"}, "values": {"band_gap_eV": 1.22, "gap_type": "indirect", "valence_top_at": "Γ", "conduction_bottom_at": "H", "least_direct_gap_eV": 1.29, "least_direct_gap_at": "K", "numerical_error_eV": 0.07, "quasiparticle_weight_at_valence_top": 0.76, "quasiparticle_weight_at_conduction_bottom": 0.76, "gap_between_the_same_states_in_r²SCAN_eV": 0.85, "gap_between_the_same_states_with_bare_exchange_eV": 5.4, "band_gap_with_spin_orbit_eV": 1.08, "gap_type_with_spin_orbit": "direct", "valence_top_with_spin_orbit_at": "K", "conduction_bottom_with_spin_orbit_at": "K", "least_direct_gap_with_spin_orbit_eV": 1.08}, "measured": ["Measured on WSeS (P3m1): optical gap 1.9 eV (film, 1 layer, 0 K, photoluminescence).", "Measured on WSeS (alloy, P63/mmc): optical gap 1.77 eV (1 layer, micro-photoluminescence peak).", "Measured on WSeS (P3m1): optical gap 1.89 eV (film, 1 layer, 4 K, reflectance contrast and photoluminescence)."], "ground_state": {"method": "r²SCAN+rVV10", "program": "dft", "energy_above_hull_meV_per_atom": 13, "band_gap_eV": 0.85, "band_gap_with_spin_orbit_eV": 0.74, "magnetic_order": "none"}, "notes_on_the_results": {"notes": ["G₀W₀ starts from r²SCAN without rVV10, whose gap on this structure is 0.85 eV.", "On 64 k-points, with the screening and the empty bands cut off at 100 eV, G₀W₀'s gap is an unconverged 1.25 eV. Extrapolating the mesh, from 36 and 64 points, changes that by 0.00 eV. Extrapolating the basis, by runs with harder PAW files and cutoffs of up to 260 eV on a coarser mesh, and by a remainder that is fitted to higher cutoffs in small cells, changes it by −0.04 eV. An edge lies between the mesh's points, where the correction is interpolated. The numerical error is about ±0.07 eV, mostly from the basis."]}, "run_times": {"this_property": ["G₀W₀@r²SCAN quasiparticle energies with their ground state, 4 runs (12 atoms): from 15 s (36 k-points, 599 bands, 100 eV screening cutoff) to 57 s (9 k-points, 2,310 bands, 260 eV screening cutoff) on 16 vCPUs (AMD EPYC), summing to 1.9 min.", "G₀W₀@r²SCAN quasiparticle energies with their ground state, 2 runs (12 atoms, 9 k-points): 15 s (599 bands, 100 eV screening cutoff) and 31 s (667 bands, 105 eV screening cutoff) on 4 vCPUs (AMD EPYC).", "r²SCAN+rVV10 single point with band energies, 2 runs (12 atoms, 144 k-points): 9 s (bands at 1 k-point) and 11 s (bands at 12 k-points) on 4 vCPUs (AMD EPYC).", "r²SCAN single point, 2 runs (12 atoms): 7 s (49 k-points) and 13 s (225 k-points) on 4 vCPUs (AMD EPYC).", "r²SCAN single point with band energies (12 atoms, 144 k-points, bands at 122 k-points): 13 s on 16 vCPUs (AMD EPYC).", "r²SCAN single point with band energies, 2 runs (12 atoms, 144 k-points): 9 s (bands at 21 k-points) and 9 s (bands at 1 k-point) on 4 vCPUs (AMD EPYC).", "r²SCAN+SOC single point with band energies (12 atoms, 144 k-points, with a search for the band edges over many further k-points): 32 s on 16 vCPUs (Intel Xeon).", "Together these used 50 vCPU-minutes."]}}